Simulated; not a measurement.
{"formula": "ZrPd5Pt6", "space_group": "Immm", "property": "Bader charges", "method": {"name": "r²SCAN, with Bader's analysis of the density", "program": "our DFT code", "known_error": "In our tests on over 100 crystals, our DFT code's and VASP's mean charges of an element differed by 0.01 e in the median, and by about 0.3 e at most, in perchlorates, where our DFT code's match a calculation with all the electrons."}, "notes": ["Sites are numbered by element in the order of the structure's list, and are given only where an element's atoms differ by 0.05 e or more.", "A Bader charge is not an oxidation state: in a salt it's usually smaller, and in an alloy it also counts how the atoms share the space.", "Our own script averages the atoms' charges, and gives any maximum of the density on a bond between two like atoms of a non-metal or metalloid to those atoms.", "Electrons between the atoms, as in an electride, count as an atom's unless the density has a maximum there.", "The values leave out spin–orbit coupling."], "structure": {"cell": {"a": 3.932, "b": 8.005, "c": 11.801}, "sites": [["Zr", "2a", 0, 0, 0], ["Pd", "2d", 0.5, 0, 0.5], ["Pd", "4i", 0, 0, 0.335], ["Pd", "4j", 0.5, 0, 0.1665], ["Pt", "4h", 0, 0.251, 0.5], ["Pt", "8l", 0, 0.2495, 0.1669]], "relaxed_in": "r²SCAN", "starting_structure": "a calculated one from the Alexandria database"}, "values": {"mean_charges_e": {"Zr": 1.93, "Pd": 0.02, "Pt": -0.34}, "charges_of_unlike_sites_e": {"Pd1": 0.11, "Pd2": 0.1, "Pd3": -0.1, "Pt1": -0.41, "Pt2": -0.31}, "mean_basin_volumes_Å3": {"Zr": 11.3, "Pd": 14.5, "Pt": 17.0}}, "ground_state": {"method": "r²SCAN", "program": "our DFT code", "energy_above_hull_meV_per_atom": 11, "magnetic_order": "none"}, "run_times": {"this_property": ["Our DFT code, r²SCAN single point with Bader charges (12 atoms, 540 k-points): 17 s on 16 vCPUs (AMD EPYC)."]}}